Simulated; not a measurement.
{"formula": "Sr4SbS2", "space_group": "Cmcm", "property": "Mössbauer parameters", "of": {"nucleus": "121Sb"}, "method": {"name": "r²SCAN+rVV10", "program": "dft", "known_error": "These runs use the DFT code's usual PAW data, as the ground state did."}, "notes": ["The parameters are for atoms at rest. Velocities are for the γ ray of 37.13 keV. The coupling is eQVzz, for the ground level's tabulated quadrupole moment Q of −543 mb (Stone, IAEA, INDC(NDS)-0833, 2021).", "The hyperfine field rests on the calculated magnetic order, leaves out its orbital and dipolar parts, and isn't given as a value. At Sb in Pd₂MnSb it was 15% too large (Phys. Rev. C 13, OSTI 7362589).", "Spin–orbit coupling is left out, which can move the gradients at and beside Sb. In our tests it moved some heavy elements' by next to nothing, and Bi's in Bi₂Se₃ by over half.", "The gradients are those of the magnetic state, whose order, uneven filling of the orbitals or slight distortion can give a site a gradient or an asymmetry that the structure's symmetry forbids.", "The remaining notes are on the crystal's structure and ground state.", "r²SCAN+rVV10 can choose the wrong magnetic order, or give one to a crystal that really has none."], "caution": "The crystal's structure or ground state is in some doubt; see the notes after the results.", "values": {"sites": {"Sb": {"isomer_shift_mm_per_s": 1.33, "quadrupole_coupling_mm_per_s": 6.89, "Vzz_1e21_V_per_m2": -15.7, "asymmetry": 0.57, "Vzz_axis": "along a", "contact_hyperfine_field_T": null}}}, "structure": {"cell": {"a": 4.446, "b": 14.096, "c": 14.455}, "sites": [["Sr", "4a", 0, 0, 0], ["Sr", "4c", 0, 0.4402, 0.25], ["Sr", "8f", 0, 0.2679, 0.621], ["Sb", "4c", 0, 0.1124, 0.25], ["S", "8f", 0, 0.3671, 0.0558]], "relaxed_in": "r²SCAN+rVV10", "starting_structure": "a calculated one from the Alexandria database"}, "ground_state": {"method": "r²SCAN+rVV10", "program": "dft", "energy_above_hull_meV_per_atom": 68, "magnetic_order": "antiferromagnetic"}, "notes_on_the_results": {"notes": ["At Sb the calculation gives a contact hyperfine field of size 1.6 T.", "By Löwdin's projections in the DFT code, Sb's valence shell holds 1.47 s and 4.03 p electrons, of which the p orbital along the axis of Vzz holds 1.39 electrons, and the two across it 1.32 each on average. These counts move charge from anions to cations, so they compare only between sites with like neighbours, and to about 0.03 electron. In our tests an imbalance of under 0.2 electron followed the gradient poorly. In a few test crystals an s electron was worth about −19 mm/s of shift, and a p electron +1.", "The isomer shift is against InSb, from the density at the nucleus by a straight line that is fitted to the measured shifts of 16 sites. How well it ranks similar crystals hasn't been tested.", "The remaining notes are on the crystal's structure and ground state.", "In r²SCAN+rVV10, a gap as narrow as this crystal's is often half the real one, or less."]}, "run_times": {"this_property": ["r²SCAN+rVV10 single point with electric field gradients (28 atoms, 96 k-points, spin-polarised): 2.3 min on 16 vCPUs (Intel Xeon).", "r²SCAN+rVV10 single point (28 atoms, 96 k-points, spin-polarised): 2.1 min on 16 vCPUs (AMD EPYC).", "Together these used 71 vCPU-minutes."]}}